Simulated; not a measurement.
{"material": "amorphous As₄₀Te₅₀Se₁₀", "nominal_atomic_percent": {"As": 40.0, "Se": 10.0, "Te": 50.0}, "how_its_cells_were_made": "A learned potential (a NEP) cooled 6 melts of about 100 atoms (starting temperature 1200 K) at 0.7 K/ps, under 0.3 GPa, and another, PET-MAD, annealed them. VASP, in r²SCAN+rVV10 without spin, then relaxed each glass's atoms and volume at 0 K. The melts were cooled under a load, which was chosen to bring six trial glasses near their measured densities. So fast a quench leaves more disorder than a real glass has, and the composition may really crystallise or unmix.", "cell": "Number 3 of 6. One cell's values scatter about the glass's.", "atoms_in_the_cell": {"As": 40, "Se": 10, "Te": 50}, "structure": {"method": "A learned potential's quench, last relaxed in r²SCAN+rVV10 by our DFT code.", "cubic_cell_side_angstrom": 14.717, "positions_angstrom": {"As": [[10.17, 10.32, 14.38], [8.56, 8.9, 9.04], [10.88, 2.84, 13.5], [5.26, 6.78, 4.0], [3.22, 5.1, 8.99], [5.41, 9.32, 10.2], [1.31, 14.61, 4.59], [13.84, 2.9, 8.74], [13.98, 8.43, 6.45], [12.54, 9.58, 13.98], [14.62, 6.93, 14.49], [7.67, 3.6, 2.4], [11.72, 7.36, 6.25], [4.8, 13.43, 5.2], [2.04, 11.26, 6.39], [12.88, 13.34, 9.73], [1.12, 2.82, 7.2], [8.42, 2.36, 13.44], [12.98, 12.41, 12.06], [4.64, 10.33, 0.89], [4.2, 5.55, 6.71], [7.81, 0.3, 8.16], [7.32, 10.86, 9.83], [8.97, 12.96, 7.43], [4.52, 9.19, 4.03], [9.45, 4.95, 1.3], [13.8, 3.74, 1.31], [9.78, 14.0, 13.81], [8.74, 3.19, 4.63], [13.67, 13.88, 4.27], [2.63, 12.53, 4.39], [4.12, 10.77, 11.72], [0.66, 2.22, 2.47], [0.77, 0.35, 7.01], [0.45, 14.35, 10.02], [14.01, 14.06, 0.61], [6.46, 8.14, 12.18], [3.47, 2.39, 4.63], [5.16, 5.35, 10.53], [10.92, 1.4, 10.11]], "Se": [[4.13, 0.08, 7.04], [14.03, 5.47, 2.93], [12.83, 0.52, 2.35], [10.59, 10.04, 8.54], [2.99, 2.73, 8.73], [3.23, 12.06, 14.71], [6.89, 11.68, 7.57], [12.94, 10.07, 11.64], [11.73, 0.59, 13.01], [1.3, 0.74, 0.68]], "Te": [[7.0, 10.06, 3.83], [9.72, 11.82, 12.26], [6.25, 3.01, 10.31], [5.75, 6.62, 1.48], [0.88, 6.52, 7.32], [14.68, 1.98, 11.06], [1.72, 6.41, 3.36], [7.98, 4.9, 13.83], [5.19, 1.4, 14.23], [12.14, 7.02, 13.59], [13.83, 11.34, 8.39], [6.15, 13.53, 13.6], [8.65, 7.39, 1.95], [9.99, 0.81, 4.33], [6.64, 10.21, 13.85], [8.46, 13.33, 4.85], [8.6, 1.42, 1.18], [3.47, 7.68, 13.46], [11.51, 8.22, 2.68], [0.87, 13.01, 12.29], [10.81, 3.84, 11.05], [0.43, 8.83, 4.11], [3.9, 1.91, 11.89], [12.47, 11.5, 5.81], [2.12, 10.4, 10.04], [2.95, 3.61, 2.28], [6.08, 12.13, 2.18], [12.13, 4.77, 6.44], [3.13, 12.71, 8.43], [6.32, 6.92, 7.53], [4.05, 9.54, 6.58], [12.98, 0.81, 6.29], [14.45, 11.9, 2.14], [9.06, 8.23, 11.54], [14.11, 5.5, 9.42], [0.57, 4.46, 13.99], [9.72, 2.16, 7.81], [1.06, 10.65, 0.05], [11.13, 4.09, 3.97], [3.74, 4.88, 12.71], [8.63, 0.11, 10.66], [0.97, 8.07, 12.33], [7.76, 6.97, 4.94], [5.05, 0.65, 3.45], [5.04, 13.17, 11.03], [8.01, 4.53, 8.25], [10.66, 12.51, 1.08], [11.83, 7.75, 8.87], [10.58, 10.5, 3.9], [5.55, 3.45, 5.87]]}}, "density": {"method": "The volume that VASP's r²SCAN+rVV10 gave after the learned potential's quench.", "known_error": "It was about 4% under the measured density in 32 chalcogenide glasses and films.", "g_per_cm3": 5.3}, "thermal_conductivity": {"method": "Calculated by the harmonic theory of Allen and Feldman, in r²SCAN+rVV10 without spin, by our plane-wave PAW DFT code. That relaxed the cell's atoms again at its volume, to 0.003 eV/Å, and found its force constants by perturbation theory, at 300 eV and Γ. They were interpolated to 4×4×4 wavevectors. The long-ranged forces of the Born charges are left out in this cell, where the filled and empty levels at that k-point, which may be a defect's, lie within 0.5 eV, and the levels there are smeared by 0.05 eV. A mode's diffusivity sums its couplings to the others by the heat flux, and we gave that sum's delta function a Gaussian's standard deviation of 0.31 meV, which is four spacings of the lower half of the modes. The modes have Bose–Einstein statistics, and the structure is frozen at every temperature. Anharmonicity, the long free paths of sound waves, any electrons' heat and a film's interfaces are left out.", "known_error": "It usually reads low, and it failed its check on changes. For about 35 chalcogenide glasses and films at room temperature, it gave a median of about 0.75 of the measured value, and 0.6 to 1.15 for eight in ten. Most bulk selenides read about 0.7, as did Ge₂Sb₂Te₅, the best-measured film, while one laboratory's films and two Te-rich glasses mostly read high. It followed the changes among bulk Ge–Ga–Se glasses, but among like tellurides it did worse than assuming none. Other temperatures are unchecked, and many such glasses soften or crystallise below 600 K.", "cautions": ["Some of these results are doubtful; see the notes after them."], "at_300_k_w_per_m_k": 0.135, "along_x_y_and_z_at_300_k_w_per_m_k": [0.12, 0.151, 0.135], "by_temperature_w_per_m_k": {"100 K": 0.127, "150 K": 0.132, "200 K": 0.134, "250 K": 0.135, "300 K": 0.135, "400 K": 0.136, "500 K": 0.136, "600 K": 0.136}, "notes_on_the_results": {"cautions": ["In this cell, some interpolated modes away from Γ are imaginary, and are left out."]}}, "run_times": ["r²SCAN+rVV10 relaxation, perturbation theory and Allen–Feldman sums in our DFT code (100 atoms): 1,159 s on 16 vCPUs (AMD EPYC)."]}